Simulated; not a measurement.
{"formula": "MgHgZn2Se4", "space_group": "I-42m", "property": "point defect", "of": {"defect": "Mg vacancy"}, "method": {"name": "r²SCAN+rVV10 supercell at one k-point, searched from several starting structures in PBEsol, corrected for its size, and set against HSE06's band edges", "program": "VASP 6.6.1, with our DFT code for the band edges and the permittivity, and pydefect 0.10.1 for the correction", "known_error": "This sort of defect wasn't checked systematically, but donors' levels deeper than 0.1 eV were 0.4 eV from measured ones on average, and anion vacancies' 0.6 eV, and localised holes were up to 0.8 eV too deep; formation energies were 0.5 eV off for Schottky and Frenkel pairs, nearly all in halides, and a like calculation of neutral oxygen vacancies was 0.8 eV off."}, "notes": ["Charges from +4 to −2 were calculated, in a supercell of 48 atoms whose images lie 10.9 Å apart. There, at one mean-value k-point, away from Γ, VASP relaxed 35 defect structures with PBEsol, and then, with r²SCAN+rVV10, the best at each charge that the defect held. A relaxation stops, often at its first step in the second functional, once it is predicted to gain under 4 meV more in the first or 8 meV in the second, and that gain is counted. One that runs out of steps may have up to 50 meV left. The size correction (after Kumagai and Oba) uses a static permittivity of 10.7 to 10.8 by axis.", "The remaining notes are on the crystal's structure and ground state.", "The gap in r²SCAN+rVV10 is typically 20 to 30% too narrow, by our tests.", "With spin–orbit coupling a gap in r²SCAN+rVV10 is usually too narrow, so it needn't be nearer the real one than the gap without."], "caution": "Some of these results are doubtful; see the notes after them.", "structure": {"cell": {"a": 5.789, "c": 11.845}, "sites": [["Mg", "2a", 0, 0, 0], ["Hg", "2b", 0, 0, 0.5], ["Zn", "4d", 0, 0.5, 0.25], ["Se", "8i", 0.2421, 0.2421, 0.1352]], "relaxed_in": "r²SCAN+rVV10", "starting_structure": "a calculated one from the Alexandria database"}, "values": {"host_band_gap_eV": 1.98, "stable_charges": [2, 0, -1, -2], "further_charges_may_be_stable": true, "transition_levels": [{"charges": "+2/0", "above_valence_band_eV": 0.3, "below_conduction_band_eV": 1.68}, {"charges": "0/-1", "above_valence_band_eV": 0.8, "below_conduction_band_eV": 1.17}, {"charges": "-1/-2", "above_valence_band_eV": 0.84, "below_conduction_band_eV": 1.14}], "formation_energy_with_fermi_level_at_valence_band_top_eV": {"+2": 1.03, "0": 1.62, "-1": 2.43, "-2": 3.27}, "formation_energy_with_fermi_level_in_mid_gap_eV": 1.29, "growth_for_these_energies": {"favours_the_defect": "most", "chemical_potentials_from_elements_at_0_K_eV": {"Mg": -2.88}, "in_equilibrium_with": ["the phases into which the crystal would decompose, in its place", "solid MgSe from the Materials Project", "solid MgSe₂ from the Materials Project"]}, "opposite_growth": {"chemical_potentials_from_elements_at_0_K_eV": {"Mg": -2.44}, "in_equilibrium_with": ["the phases into which the crystal would decompose, in its place", "elemental Hg", "solid HgSe from the Materials Project", "solid MgSe from the Materials Project"], "adds_to_formation_energy_eV": 0.44}, "unpaired_electrons": {"+2": 0, "0": 0, "-1": 1, "-2": 0}}, "ground_state": {"method": "r²SCAN+rVV10", "program": "our DFT code", "energy_above_hull_meV_per_atom": 29, "magnetic_order": "none"}, "notes_on_the_results": {"notes": ["Aligned by the mean electrostatic potential, HSE06's valence-band top lies 0.30 eV below r²SCAN+rVV10's, and its conduction-band bottom 0.23 eV above r²SCAN+rVV10's, whose gap is 1.44 eV with the supercell's settings. These values leave out spin–orbit coupling, which narrows the ground state's gap by 0.11 eV. Unless it is said below, a deep level stays put while those edges move, so its depth changes by that edge's shift.", "The level (+2/0) takes more than one electron at once, and there the charge +1 lies at most 0.30 eV higher (which is what a free hole adds to the charge of 0), so the size of any negative U isn't known. At the level (−1/−2) the hole is localised on a single Se (one with 1 Hg and 2 Zn neighbours), though it is at the point of spreading. Its energy is taken from the orbital that it empties, in the distorted cell with that orbital filled, since r²SCAN would spread it out, and moves with the valence-band top from r²SCAN to HSE06. In our tests holes that spread this far over their neighbours came out 0.2 to 0.3 eV too deep in a cell of the usual size.", "At a charge of −2, its 4 nearest Se (at first 2.55 Å away) move about 0.2 Å inwards. At a charge of 0, its 4 nearest Se (at first 2.55 Å away) move by 0.2 to 0.5 Å inwards, and two Se have formed a bond of 2.45 Å. At a charge of +2, its 4 nearest Se (at first 2.55 Å away) move about 0.5 Å inwards, and 4 atoms have between them formed 2 Se–Se bonds of 2.45 Å. At a charge of −1 the defect has the localised hole. 47% of its orbital is on one Se, with 11% on another Se nearby. The first Se's 2 bonds to Zn, of 2.41 Å, lengthen by 0.06 Å, and its bond to Hg, of 2.57 Å, lengthens by 0.11 Å. The Se moves 0.25 Å relative to those neighbours.", "These energies put the crystal 29 meV per atom above its competing phases of other formulas, which is within the functional's error, so it is taken as level with them, which narrows the chemical potentials' range or fixes them.", "The following capture's numbers are only for information, and aren't settled, since the carrier is loosely trapped, and in GaN such a one's emission came out 0.8 eV too low. At a charge of −1 the defect can capture an electron from the conduction-band bottom, which frees 1.13 eV. The atoms then move, by 4.8 amu^½ Å in mass-weighted distance, and give 0.31 eV to phonons, so the emission peaks at 0.83 eV. Of that relaxation, 0.09 eV is the correction for the cell's size, mostly for the ions' polarisation beyond it. The motion and its forces are only those within the cell. By the forces that set off that motion, the phonons' mean energy is 17 meV, and so the Huang–Rhys factor is 19. That makes the band 0.17 eV wide at half its height in the cold, and 0.30 eV at 300 K. The two states' parabolas cross 0.56 eV up, which is the classical barrier to capture without light. Any error in HSE06's gap passes into these energies.", "At a charge of 0 or above, the vacancy's holes can bond the anions around it in many ways. So further starting structures brought those anions together, or moved one towards the empty site. The most promising new structures, if any, were also relaxed in r²SCAN+rVV10, and count where it finds them clearly lower. A still lower one isn't ruled out. That near the valence-band top, and at so high a charge, (+2/0) may not lie in the gap at all, given the error of the correction for the cell's size.", "With the Fermi level less than 0.34 eV below the conduction-band bottom its energy is below zero, so it would form until it had pushed the Fermi level back.", "The level (+2/0) lies inside r²SCAN's own valence band, and would leave the gap if it moved with that edge to HSE06's. The charge −1 is stable by only 0.02 eV, which is within this method's error, so it may not be stable at all."]}, "run_times": {"this_property": ["Our DFT code, r²SCAN single point, 2 runs (8 atoms): 5 s (75 k-points) and 17 s (200 k-points) on 4 vCPUs (AMD EPYC).", "Our DFT code, r²SCAN single point with band energies, 2 runs (8 atoms, 75 k-points): 11 s (bands at 3 k-points) and 13 s (bands at 49 k-points) on 4 vCPUs (AMD EPYC).", "Our DFT code, HSE06 single point (8 atoms, 75 k-points): 39 s on 16 vCPUs (AMD EPYC).", "Our DFT code, r²SCAN single point with band energies (8 atoms, 5×5×5 k-mesh, bands at 4 k-points): 11 s on 4 vCPUs (AMD EPYC).", "Our DFT code, r²SCAN DFPT Γ-point phonons, permittivity and Born charges with their ground state (8 atoms, 147 k-points, further k-points of its own for the field's response): 54 s on 16 vCPUs (AMD EPYC).", "pydefect, finite-size charge corrections, 37 runs: 2 to 5 s each on 4 vCPUs (AMD EPYC), summing to 2.1 min.", "Its runs, timed or not, include those on the perfect crystal, and any on an element, but not those behind its hull of competing phases."]}}